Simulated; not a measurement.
{"formula": "Mg3Au2Zn9", "space_group": "Immm", "property": "orbital make-up of the electronic states", "method": {"name": "r²SCAN, with Löwdin's projections of the states", "program": "our DFT code", "known_error": "In our tests on 61 crystals, our DFT code and VASP agreed within 0.05 eV on a centre and 1 point on a share nine times in ten, but another choice of orbitals often changes a share by 10 to 60% of itself, and typically moves a centre by 0.1 eV, or by 0.3 for an early metal's d and 0.7 for a metal's p."}, "notes": ["Our DFT code projects the states on free atoms' orbitals, made orthogonal by Löwdin's method, and our own script averages over energy, so counts and shares are approximate.", "A shell's centre is the mean energy of the middle 80% of its filled states, over all its element's atoms, and its marks are the means around their 10% and 90% points. Its count includes its share of the bonds, so a formally empty shell has one too.", "In our tests against measurement (in arXiv:1505.05245 and arXiv:2007.11150), r²SCAN put the d states of Zn and Cd 1.6 to 3.2 eV too high.", "Energies are from the Fermi level, and states are counted down to −12 eV, or −17 for Zn 3d. A shell may have gaps between its marks, so its centre is a mean and needn't be a level. Weight in a distant band can pull a mark far out, and the centre too.", "Densities of states are of both spins, and are converged to about 5%, except beside narrow peaks and in dips. Those at the Fermi level are averaged over about 0.1 eV, so beside a steep edge they take in its tail.", "These states are calculated without spin–orbit coupling, which would split Au 5d."], "caution": "Some of these results are doubtful; see the notes after them.", "structure": {"cell": {"a": 4.24, "b": 8.666, "c": 12.714}, "sites": [["Mg", "2a", 0, 0, 0], ["Mg", "4i", 0, 0, 0.3125], ["Au", "4h", 0, 0.2106, 0.5], ["Zn", "2d", 0.5, 0, 0.5], ["Zn", "8l", 0, 0.269, 0.1252], ["Zn", "8l", 0, 0.3562, 0.3146]], "relaxed_in": "r²SCAN", "starting_structure": "a guess, made by putting other elements into a known structure and scaling its cell"}, "values": {"filled_shells": {"Au 5d": {"electrons_per_atom": 9.8, "centre_eV": -5.31, "lower_mark_eV": -7.1, "upper_mark_eV": -4.1}, "Zn 3d": {"electrons_per_atom": 10.0, "centre_eV": -7.83, "lower_mark_eV": -8.4, "upper_mark_eV": -7.2}}, "states_at_the_fermi_level_per_eV_per_atom": 0.27, "mean_states_per_eV_per_atom_in_ranges_from_the_fermi_level": {"−1.5 to 0 eV": 0.29, "−0.3 to 0 eV": 0.27, "0 to 0.3 eV": 0.28, "0 to 1.5 eV": 0.27}, "shares_at_the_fermi_level_percent": {"Au 5d": 3, "Zn 3d": 1, "the rest": 96}, "states_at_the_fermi_level_per_eV_per_atom_of_its_element": {"Au 5d": 0.056, "Zn 3d": 0.006}}, "ground_state": {"method": "r²SCAN", "program": "our DFT code", "energy_above_hull_meV_per_atom": 90, "magnetic_order": "none"}, "notes_on_the_results": {"notes": ["Within 1.5 eV of the Fermi level the density of states, per eV and atom and averaged over about 0.1 eV, is highest (0.33) at −0.40 eV. Within 1.5 eV of the Fermi level it is lowest (0.23) at +1.00 eV.", "The rest of the states lies in shells that aren't named, such as most elements' outer s, or in no orbital, as between the atoms. At the Fermi level it is so large that the named shells are a poor description. Most metals' empty p shells aren't projected on, so their neighbours' counts and shares take in part of that weight."]}, "run_times": {"this_property": ["Our DFT code, r²SCAN single point with density of states (14 atoms, 9×9×9 k-mesh, 17×17×17 k-mesh for the density of states): 1.9 min on 16 vCPUs (Intel Xeon)."]}}